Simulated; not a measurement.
{"formula": "CoNiPd2As2", "space_group": "Ibam", "property": "electric field gradients and quadrupole couplings", "method": {"name": "r²SCAN", "program": "our DFT code", "known_error": "In our tests on 74 crystals, 83 quadrupole couplings of various elements lay typically 10% from the measured ones, and within 25% four times in five, though small ones can be far off."}, "notes": ["The gradients are for atoms at rest. Vzz is the tensor's principal value of largest size. A coupling is the size of eQVzz/h, for the isotope's tabulated quadrupole moment Q (Stone, IAEA, INDC(NDS)-0833, 2021).", "The gradient at Ni is less sure than the known error says. In our repeats of gradients over 0.3 × 10²¹ V/m² that passed our other checks, our DFT code's and VASP's sizes differed by over a quarter at 17 of 48 sites of Ni and 12 of 44 of Ir, against 4% of all others.", "The remaining notes are on the crystal's structure and ground state.", "r²SCAN puts the magnetic metals Cr, Fe and Co too low in energy beside many of their compounds, so one that has been made can seem unstable, most of all where that element is among its competing phases."], "caution": "Some of these results are doubtful; see the notes after them.", "structure": {"cell": {"a": 5.247, "b": 12.009, "c": 5.291}, "sites": [["Co", "4a", 0, 0, 0.25], ["Ni", "4b", 0.5, 0, 0.25], ["Pd", "8j", 0.245, 0.3209, 0], ["As", "8j", 0.2408, 0.1171, 0]], "relaxed_in": "r²SCAN", "starting_structure": "a calculated one from the Alexandria database"}, "values": {"sites": {"Co": {"Vzz_1e21_V_per_m2": -0.86, "asymmetry": 0.01, "isotope": "59Co", "quadrupole_coupling_size_MHz": 8.76, "highest_NQR_line_MHz": 1.88}, "Ni": {"Vzz_1e21_V_per_m2": -0.77, "asymmetry": 0.5, "isotope": "61Ni", "quadrupole_coupling_size_MHz": 3.03, "highest_NQR_line_MHz": 1.57}, "Pd": {"Vzz_1e21_V_per_m2": null}, "As": {"Vzz_1e21_V_per_m2": -6.32, "asymmetry": 0.33, "Vzz_axis": "at 39° to its shortest bond (to Co)", "isotope": "75As", "quadrupole_coupling_size_MHz": 47.5, "highest_NQR_line_MHz": 24.2}}}, "ground_state": {"method": "r²SCAN", "program": "our DFT code", "energy_above_hull_meV_per_atom": 20, "magnetic_order": "none"}, "notes_on_the_results": {"notes": ["In 10²¹ V/m², Vzz comes out as −1.91 (asymmetry 0.39) at Pd. That isn't given as a value, since it's what is left of large parts that cancel, on which our codes have disagreed.", "By Löwdin's projections, As's p orbital along the axis of Vzz holds 1.26 electrons, and the two across it 1.21 each on average. These counts move charge from anions to cations, so they compare only between sites with like neighbours, and to about 0.03 electron. In our tests an imbalance of under 0.2 electron followed the gradient poorly.", "At Co and Ni, a coarser mesh of k-points may change the gradient by up to a quarter, or by 0.04 × 10²¹ V/m² where it is small."]}, "run_times": {"this_property": ["Our DFT code, r²SCAN single point with electric field gradients (12 atoms, 1,152 k-points): 36 s on 16 vCPUs (Intel Xeon).", "Our DFT code, r²SCAN single point with electric field gradients (12 atoms, 512 k-points): 55 s on 4 vCPUs (Intel Xeon).", "Our DFT code, r²SCAN single point (12 atoms, 512 k-points): 65 s on 4 vCPUs (Intel Xeon).", "Together these used 18 vCPU-minutes."]}}